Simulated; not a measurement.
{"formula": "Ti3O5", "space_group": "C2/c", "property": "effective masses", "method": {"name": "r²SCAN+U without spin–orbit coupling or phonons, as the bare bands' conductivity masses, averaged over each edge's carriers at 300 K", "program": "The DFT code and BoltzTraP2 26.3.1", "known_error": "Our tests don't cover masses that fail their checks, or that are from a gap under 0.1 eV."}, "notes": ["Carrier masses, by BoltzTraP2 on the DFT code's bands in r²SCAN+U without spin–orbit coupling, whose gap is 0.10 eV. They are averaged over the carriers in all of a band edge's valleys at 300 K, with one relaxation time. Below, k is in the reciprocal axes of the conventional cell. The figures in these notes are only a guide, and aren't given as values.", "These masses can depend strongly on the U, and with the same U two codes differed by a quarter in one of our tests. Real carriers in such a crystal may hop as small polarons, which are left out.", "The remaining notes are on the crystal's structure and ground state.", "r²SCAN+U can choose the wrong magnetic order, or give one to a crystal that really has none.", "A U can give moments to a compound with one d electron that really has none, as it does the metal SrVO₃, and VO₂, whose ions really pair."], "caution": "Some of these results are doubtful; see the notes after them.", "structure": {"cell": {"a": 10.406, "b": 5.056, "c": 7.191, "beta": 112.79}, "sites": [["Ti", "4a", 0, 0, 0], ["Ti", "8f", 0.1324, 0.4899, 0.227], ["O", "4e", 0, 0.1877, 0.25], ["O", "8f", 0.0744, 0.3348, 0.942], ["O", "8f", 0.1849, 0.147, 0.6538]], "relaxed_in": "r²SCAN+U (U = 1.4 eV on Ti)", "starting_structure": "a measured one from the Crystallography Open Database"}, "values": {"electron_mass_mₑ": null, "hole_mass_mₑ": null}, "ground_state": {"method": "r²SCAN+U", "program": "dft", "energy_above_hull_meV_per_atom": 5, "magnetic_order": "ferromagnetic", "kind_of_order_is_decided_in_this_method": false}, "notes_on_the_results": {"notes": ["Electrons, whose edge lies at the zone-boundary point k = (1, 0, 0): 1.33 mₑ along c, 3.80 normal to the bc plane and 8.01 along b, with a harmonic mean of 2.63. Their density-of-states mass, that of one band with both spins which would hold as many carriers as all their valleys do, is 2.27 mₑ. At the edge's own wavevector, the next band of its spin lies 0.19 eV higher. Among the states within 0.1 eV of the edge, that vertical distance falls to about 0.01 eV. The other spin's edge lies about 0.31 eV higher.", "Holes, whose edge lies at the zone-boundary point k = (1, 0, 0): 0.70 mₑ along b, 0.87 at 30° from c and 6.53 at 30° from the normal to the bc plane, with a harmonic mean of 1.10. Their density-of-states mass, that of one band with both spins which would hold as many carriers as all their valleys do, is 0.83 mₑ. At the edge's own wavevector, the next band of its spin lies 0.48 eV lower. Among the states within 0.1 eV of the edge, that vertical distance falls to about 0.29 eV. The other spin's edge lies about 3.49 eV lower.", "With a gap under 0.1 eV the masses are unsure, since a slight error in the levels could close it, or change a light mass greatly.", "The remaining notes are on the crystal's structure and ground state.", "The crystal lies 5 meV per atom above another structure of this formula, one from the Materials Project in space group C2/m.", "The magnetic order is undecided, since the lowest states are too close to rank with confidence."]}, "run_times": {"this_property": ["r²SCAN+U single point with band energies, 5 runs (16 atoms, 480 k-points, spin-polarised): from 49 s (bands at 320 k-points) to 1.8 min (bands at 258 k-points) on 16 vCPUs, summing to 7.4 min.", "BoltzTraP2, band interpolation and Boltzmann transport (16 atoms, 7 bands, 603 irreducible k-points): 10 s on 4 vCPUs (AMD EPYC).", "Together these used 2.0 vCPU-hours."]}}